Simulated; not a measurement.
{"formula": "BaSrLa4O8", "space_group": "Pmc2_1", "property": "spontaneous polarisation and its reversal", "method": {"name": "r²SCAN, by the Berry phase along a path from a relaxed non-polar structure, at 0 K", "program": "The DFT code, with our own scripts for that structure, the path, the branch and the barrier", "known_error": "The error of these figures isn't known, since our tests against measurement counted no such run."}, "notes": ["Of three far references that were found, DFT was given only the one that a learned potential, PET-OMat, chose after relaxing each itself. No value here is the potential's.", "References were sought only in the crystal's primitive cell. An antipolar order that needs a larger cell wasn't tried, and could lie far lower, even below the crystal.", "The search can miss a real ferroelectric, as in our tests it did NaNO₂, which reverses by turning its groups.", "The remaining notes are on the crystal's structure and ground state.", "The gap in r²SCAN is typically 20 to 30% too narrow, by our tests."], "caution": "Some of these results are doubtful; see the notes after them.", "values": {"spontaneous_polarisation_μC_per_cm2": null, "switching_barrier_upper_bound_meV_per_atom": null, "polar_well_depth_upper_bound_meV_per_atom": null, "ideal_switching_field_upper_bound_MV_per_cm": null}, "structure": {"cell": {"a": 3.682, "b": 12.529, "c": 10.516}, "sites": [["Ba", "2a", 0, 0.1042, 0], ["Sr", "2b", 0.5, 0.3924, 0.4954], ["La", "2a", 0, 0.146, 0.3376], ["La", "2a", 0, 0.368, 0.8121], ["La", "2b", 0.5, 0.1331, 0.674], ["La", "2b", 0.5, 0.366, 0.1543], ["O", "2a", 0, 0.0294, 0.7373], ["O", "2a", 0, 0.2623, 0.6017], ["O", "2a", 0, 0.3404, 0.3142], ["O", "2a", 0, 0.4395, 0.0216], ["O", "2b", 0.5, 0.0677, 0.4621], ["O", "2b", 0.5, 0.177, 0.1829], ["O", "2b", 0.5, 0.2376, 0.8757], ["O", "2b", 0.5, 0.4556, 0.7273]], "relaxed_in": "r²SCAN", "starting_structure": "a calculated one from the Materials Project"}, "ground_state": {"method": "r²SCAN", "program": "dft", "energy_above_hull_meV_per_atom": 24, "magnetic_order": "none"}, "notes_on_the_results": {"notes": ["This run failed a check, so its figures are only in these notes, as calculated, and aren't given as values. The route that was found is so long and so high that it says little of the crystal's own polarisation.", "The polarisation came out as 5.6 μC/cm², along +c. The polarisation is the change from the reference, a non-polar structure halfway to the reversed crystal, on the one branch that the Berry phase follows over 19 points of a path from there to the crystal, which are interpolated and not relaxed. It is the charge that this route carries, and one that moves other atoms, or turns whole molecules, can give another size or the opposite sign.", "Relaxed with its symmetry held, the reference has space group Pmma, and came out 37.5 meV per atom above the crystal.", "With its own axes and origin, it has a = 11.651 Å, b = 3.595 Å and c = 11.975 Å, with Ba at 2e (0.25, 0, 0.1133), Sr at 2f (0.25, 0.5, 0.6124), La at 4i (0.0741, 0, 0.3708), La at 4j (0.0737, 0.5, 0.8647), O at 2a (0, 0, 0), O at 2d (0, 0.5, 0.5), O at 2e (0.25, 0, 0.4707), O at 2f (0.25, 0.5, 0.9582), O at 4i (0.1098, 0, 0.7319) and O at 4j (0.1066, 0.5, 0.2389).", "From the reference to the crystal, the crystal's sites move along the polarisation by Ba +0.10, Sr +0.05, La1 +0.25, La2 −0.02, La3 +0.08, La4 −0.13, O1 −0.03, O2 −0.30, O3 −0.38, O4 +0.33, O5 −0.30, O6 +0.52, O7 +0.30 and O8 −0.14 Å, measured from the mean of the O atoms. The largest shift in any direction is 1.86 Å, of La.", "Barrier to reversal: at most 168 meV per atom, at 42% of the way from the crystal to the reference. The points between the two are interpolated and not relaxed, so the hump may be far smaller or absent on a better path, and another route could be easier. Without the hump, the barrier would be the reference's own height.", "Ideal switching field: at most 985 MV/cm, from the path's steepest slope of the energy against the polarisation, with the whole crystal turning over at once. Real crystals switch at far lower fields, by moving the walls between domains, if they don't break down first.", "The path has a gap at every point that was calculated, and the reference's is 3.07 eV.", "The search found only far references, which take a large shear, or a shift of over 1.2 Å for some atom or 0.56 Å as a root mean square. A real crystal may well not switch by so long a route."]}, "run_times": {"this_property": ["The learned potential PET-OMat, screening of polarisation-switching paths (28 atoms, 3 paths): 22 s on 4 vCPUs (Intel Xeon).", "r²SCAN relaxation, 3 runs (28 atoms): from 17 s (16 k-points, 5 steps) to 25 s (90 k-points, 2 steps) on 16 vCPUs (AMD EPYC), summing to 64 s.", "r²SCAN single point with band energies, 2 runs (28 atoms, 16 k-points): 15 s (bands at 25 k-points) and 28 s (bands at 74 k-points) on 16 vCPUs (AMD EPYC).", "r²SCAN single point with Berry-phase polarisation, 20 runs (28 atoms, 63 k-points): 16 to 32 s each on 16 vCPUs, summing to 7.0 min.", "r²SCAN single point with Berry-phase polarisation (28 atoms, 63 k-points): 65 s on 4 vCPUs (Intel Xeon).", "Together these used 2.4 vCPU-hours."]}}